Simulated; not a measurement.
{"material": "amorphous Hf₀.₈Al₀.₂O₁.₉ on GaAs", "family": "amorphous insulators on silicon, germanium and other cubic channels", "design": {"channel": "GaAs", "host": "Hf", "guest": "Al", "share": 0.2, "nitrogen": 0}, "what": "one periodic stack of amorphous Hf₀.₈Al₀.₂O₁.₉ and GaAs(001), with two interfaces", "formula": "Al8Ga48Hf32As40O88", "method": "A stack is periodic, with two abrupt interfaces on GaAs(001), and has no native oxide, interlayer, hydrogen or fixed charge. Both of the channel's faces end in Ga. The insulator has just enough extra anions to take the electrons of the faces' cut bonds. The insulator was melted and quenched between the faces by the learned potential PET-MAD, with every mass set to 25 u, under restraints that keep the channel whole, its back bonds free of anions, the anions apart and the film unpolarised. Then r²SCAN relaxed it for up to about eight steps at one k-point, with the channel's inner planes held, and lined up the two sides by the potentials at their atoms. The insulator's edges are medians over 6 cells of the glass alone, which PET-MAD quenched and r²SCAN relaxed. They are from PBE0 with 1/ε∞ of exact exchange, in one snapshot of PET-MAD's zero-point and 300 K vibrations. The channel's edges are HSE06's at r²SCAN's lattice, with the valence edge raised as spin–orbit coupling raises r²SCAN's. The code is our DFT code, but for the channel's lattice and spin–orbit shift and the glass's ε∞, which are VASP's.", "check_against_measurements": {"summary": "This method failed its check, against internal photoemission from one group on 12 channels and photoemission from seven groups on silicon. Between channels, a change in the insulator's conduction edge over the channel's valence edge was 0.68 eV off (root mean square), where 0.5 was allowed and predicting no change gives 0.70. A change of insulator was 0.69 eV off for electrons, against 0.64, and 0.87 for holes, against 0.92. Without silica, both were about twice as far off as predicting no change. Against internal photoemission, the conduction edges of insulators other than silica lay 0.5 eV too low on silicon, on average, and 0.5 eV too high on germanium. Barriers for holes were 0.7 eV too high on average, and Al₂O₃'s and HfO₂'s on silicon 0.9 to 2.3 eV too high. Nine of the alloy channels weren't compared, SiGe among them. The channel's gap, which the barrier for electrons subtracts, is unchecked, as are the density, the permittivity and the bonds.", "properties": {}}, "caveats": ["The potential feels no long-range field, and it sets where the ions near the interface end up, and so the interface's dipole. Melting eight pairs again in r²SCAN moved their mean barriers by up to 0.7 eV, and the standard errors leave that out.", "A stack has a gap if r²SCAN gives it over 0.3 eV at its one k-point. The others are averaged in, and the mean is unsound if they are the majority.", "By our own rule, a cell is partly crystallised if its cations' strongest Bragg peak is over half a perfect crystal's. Glassy ones have 0.15 to 0.4 of it, and some lie between.", "The hybrid's gaps of these glasses can miss those of real films by about 2 eV either way. Silica's is 9.9 eV against a measured 8.9 (Afanas'ev and Stesmans, 2000)."], "this_stack": {"electron_barrier_ev": 2.672, "hole_barrier_ev": 2.486, "r2scan_gap_at_one_k_point_ev": 1.773}, "mean_of_all_stacks": {"electron_barrier_ev": 2.229, "hole_barrier_ev": 2.929, "percent_with_a_gap": 100.0}, "partly_crystallised": false, "strongest_bragg_peak_of_the_cations": 0.189, "mean_atom_of_the_channel_faces": {"bonds_to_insulator_anions": 1.875, "bonds_to_insulator_cations": 0.125, "bonds_along_the_face": 0.0, "share_with_under_four_bonds": 0.125}, "largest_force_left_ev_angstrom": 0.076, "quench_ps": 13.8, "structure_from_learned_potential": {"lattice_angstrom": [[11.336, 0.0, 0.0], [0.0, 11.336, 0.0], [0.0, 0.0, 29.164]], "sites_fractional": [["Ga", 0.9789, 0.9793, 0.4862], ["Ga", 0.2934, 0.2544, 0.4851], ["Ga", 0.9952, 0.4694, 0.4736], ["Ga", 0.2587, 0.7503, 0.4805], ["Ga", 0.4872, 0.9653, 0.4812], ["Ga", 0.7793, 0.2767, 0.4869], ["Ga", 0.4557, 0.493, 0.5003], ["Ga", 0.7854, 0.7713, 0.4982], ["As", 0.1458, 0.3623, 0.4356], ["As", 0.3917, 0.1203, 0.4344], ["As", 0.1202, 0.873, 0.4374], ["As", 0.3807, 0.6186, 0.4364], ["As", 0.6214, 0.3877, 0.4482], ["As", 0.8744, 0.1246, 0.4366], ["As", 0.6424, 0.8656, 0.4409], ["As", 0.8786, 0.6288, 0.4422], ["Ga", 0.0017, 0.2455, 0.3882], ["Ga", 0.2485, 0.0004, 0.3892], ["Ga", 0.9992, 0.7491, 0.3887], ["Ga", 0.2538, 0.5018, 0.3873], ["Ga", 0.5115, 0.2585, 0.3904], ["Ga", 0.7494, 0.0016, 0.3888], ["Ga", 0.5063, 0.7485, 0.3898], ["Ga", 0.746, 0.5019, 0.3925], ["As", 0.125, 0.125, 0.3401], ["As", 0.375, 0.375, 0.3401], ["As", 0.125, 0.625, 0.3401], ["As", 0.375, 0.875, 0.3401], ["As", 0.625, 0.125, 0.3401], ["As", 0.875, 0.375, 0.3401], ["As", 0.625, 0.625, 0.3401], ["As", 0.875, 0.875, 0.3401], ["Ga", 0.0, 0.0, 0.2915], ["Ga", 0.25, 0.25, 0.2915], ["Ga", 0.0, 0.5, 0.2915], ["Ga", 0.25, 0.75, 0.2915], ["Ga", 0.5, 0.0, 0.2915], ["Ga", 0.75, 0.25, 0.2915], ["Ga", 0.5, 0.5, 0.2915], ["Ga", 0.75, 0.75, 0.2915], ["As", 0.125, 0.375, 0.2429], ["As", 0.375, 0.125, 0.2429], ["As", 0.125, 0.875, 0.2429], ["As", 0.375, 0.625, 0.2429], ["As", 0.625, 0.375, 0.2429], ["As", 0.875, 0.125, 0.2429], ["As", 0.625, 0.875, 0.2429], ["As", 0.875, 0.625, 0.2429], ["Ga", 0.0, 0.25, 0.1944], ["Ga", 0.25, 0.0, 0.1944], ["Ga", 0.0, 0.75, 0.1944], ["Ga", 0.25, 0.5, 0.1944], ["Ga", 0.5, 0.25, 0.1944], ["Ga", 0.75, 0.0, 0.1944], ["Ga", 0.5, 0.75, 0.1944], ["Ga", 0.75, 0.5, 0.1944], ["As", 0.125, 0.125, 0.1458], ["As", 0.375, 0.375, 0.1458], ["As", 0.125, 0.625, 0.1458], ["As", 0.375, 0.875, 0.1458], ["As", 0.625, 0.125, 0.1458], ["As", 0.875, 0.375, 0.1458], ["As", 0.625, 0.625, 0.1458], ["As", 0.875, 0.875, 0.1458], ["Ga", 0.9924, 0.0056, 0.0958], ["Ga", 0.2437, 0.2583, 0.097], ["Ga", 0.0012, 0.4969, 0.0969], ["Ga", 0.2486, 0.7522, 0.0971], ["Ga", 0.4918, 0.0056, 0.0997], ["Ga", 0.7542, 0.2458, 0.0945], ["Ga", 0.4973, 0.4975, 0.0957], ["Ga", 0.7507, 0.7511, 0.1003], ["As", 0.1118, 0.3681, 0.0447], ["As", 0.364, 0.1298, 0.0487], ["As", 0.1229, 0.8838, 0.0484], ["As", 0.3598, 0.6148, 0.0487], ["As", 0.6289, 0.3758, 0.0446], ["As", 0.8623, 0.1123, 0.0419], ["As", 0.6222, 0.8791, 0.0581], ["As", 0.8695, 0.6231, 0.0514], ["Ga", 0.9718, 0.2505, 0.993], ["Ga", 0.2094, 0.0398, 0.9993], ["Ga", 0.0086, 0.7347, 0.0084], ["Ga", 0.2221, 0.5042, 0.9965], ["Ga", 0.5392, 0.202, 0.0102], ["Ga", 0.7142, 0.9833, 0.9947], ["Ga", 0.5037, 0.7434, 0.017], ["Ga", 0.7303, 0.5297, 0.9987], ["Hf", 0.5179, 0.7428, 0.6877], ["O", 0.7011, 0.4998, 0.6005], ["Hf", 0.5873, 0.9837, 0.6042], ["O", 0.0935, 0.9453, 0.8858], ["O", 0.8586, 0.0386, 0.8914], ["O", 0.6889, 0.2597, 0.6379], ["O", 0.3616, 0.7272, 0.7771], ["O", 0.9271, 0.3586, 0.5094], ["O", 0.7404, 0.4613, 0.735], ["Hf", 0.1112, 0.6386, 0.6928], ["O", 0.2766, 0.0222, 0.943], ["O", 0.1082, 0.6912, 0.8695], ["O", 0.9324, 0.6679, 0.7987], ["Al", 0.1308, 0.7077, 0.93], ["O", 0.4701, 0.5942, 0.5497], ["O", 0.4687, 0.1741, 0.7116], ["Hf", 0.0418, 0.549, 0.8314], ["Hf", 0.9605, 0.2108, 0.558], ["Hf", 0.067, 0.312, 0.6684], ["O", 0.3367, 0.8609, 0.8474], ["O", 0.0661, 0.9473, 0.6396], ["Hf", 0.6116, 0.6466, 0.593], ["O", 0.5438, 0.3879, 0.6734], ["O", 0.9291, 0.637, 0.7022], ["O", 0.7664, 0.7592, 0.8729], ["O", 0.2593, 0.1646, 0.5378], ["Hf", 0.1399, 0.1116, 0.9021], ["O", 0.7908, 0.1989, 0.5395], ["O", 0.0899, 0.4789, 0.6705], ["Hf", 0.7046, 0.3097, 0.7829], ["O", 0.8758, 0.7837, 0.6258], ["O", 0.6116, 0.0974, 0.9754], ["O", 0.8999, 0.8693, 0.5231], ["O", 0.5996, 0.4578, 0.8026], ["Hf", 0.2964, 0.8901, 0.757], ["O", 0.1464, 0.8536, 0.8004], ["O", 0.548, 0.591, 0.8869], ["Hf", 0.4013, 0.9101, 0.9144], ["O", 0.3488, 0.396, 0.7392], ["O", 0.463, 0.3496, 0.8701], ["Al", 0.5855, 0.4506, 0.8638], ["O", 0.0374, 0.1787, 0.8533], ["O", 0.6949, 0.715, 0.5422], ["O", 0.4633, 0.0533, 0.8843], ["Hf", 0.2303, 0.879, 0.6477], ["Hf", 0.8092, 0.7824, 0.6879], ["O", 0.9006, 0.1213, 0.6096], ["O", 0.8486, 0.9725, 0.675], ["O", 0.8844, 0.3425, 0.9566], ["O", 0.7405, 0.9684, 0.5831], ["O", 0.311, 0.8292, 0.5858], ["Hf", 0.8123, 0.1546, 0.6689], ["Hf", 0.296, 0.285, 0.5932], ["Al", 0.5417, 0.2253, 0.6594], ["Hf", 0.4463, 0.7084, 0.8406], ["O", 0.9495, 0.4434, 0.7816], ["Hf", 0.5913, 0.0424, 0.7405], ["O", 0.9212, 0.8553, 0.7413], ["O", 0.3437, 0.8886, 0.4966], ["O", 0.2723, 0.2257, 0.8863], ["Al", 0.0037, 0.8053, 0.7884], ["O", 0.4498, 0.2209, 0.6104], ["O", 0.4455, 0.982, 0.769], ["Al", 0.8329, 0.431, 0.911], ["O", 0.9964, 0.0766, 0.7744], ["O", 0.3075, 0.4628, 0.6073], ["O", 0.6135, 0.0664, 0.6647], ["Al", 0.6265, 0.5736, 0.7625], ["O", 0.3119, 0.187, 0.7974], ["O", 0.0276, 0.0554, 0.5392], ["O", 0.3635, 0.3674, 0.5221], ["O", 0.5396, 0.8172, 0.8812], ["Al", 0.8729, 0.5626, 0.7515], ["Hf", 0.2893, 0.4023, 0.8775], ["Hf", 0.0325, 0.2804, 0.7954], ["O", 0.1462, 0.8248, 0.7114], ["O", 0.3727, 0.8507, 0.6925], ["Hf", 0.6413, 0.7173, 0.9248], ["O", 0.1264, 0.2829, 0.738], ["Hf", 0.3844, 0.4656, 0.6731], ["O", 0.4892, 0.014, 0.5451], ["O", 0.5826, 0.1916, 0.8014], ["O", 0.5569, 0.8217, 0.6217], ["Hf", 0.0265, 0.9917, 0.7109], ["O", 0.139, 0.5962, 0.7662], ["O", 0.7193, 0.3817, 0.8737], ["O", 0.7564, 0.8669, 0.9519], ["O", 0.952, 0.4888, 0.8808], ["O", 0.6789, 0.6642, 0.6646], ["O", 0.1501, 0.3994, 0.8312], ["O", 0.9988, 0.7868, 0.9474], ["O", 0.6143, 0.6448, 0.9902], ["Hf", 0.9112, 0.9371, 0.5975], ["O", 0.2879, 0.5986, 0.7], ["Hf", 0.745, 0.802, 0.8042], ["O", 0.7523, 0.6732, 0.7533], ["Hf", 0.3079, 0.5544, 0.7669], ["O", 0.2148, 0.0395, 0.7215], ["O", 0.2922, 0.0342, 0.6195], ["Hf", 0.8901, 0.873, 0.9025], ["O", 0.2661, 0.2936, 0.6642], ["O", 0.2607, 0.4669, 0.9373], ["O", 0.098, 0.2806, 0.5989], ["O", 0.9118, 0.8802, 0.8298], ["O", 0.4962, 0.823, 0.9624], ["Al", 0.1853, 0.8349, 0.8603], ["Hf", 0.3052, 0.642, 0.5857], ["O", 0.2201, 0.6512, 0.5275], ["Hf", 0.8749, 0.0656, 0.8239], ["O", 0.1777, 0.7024, 0.6321], ["Hf", 0.4389, 0.181, 0.8428], ["O", 0.8822, 0.3401, 0.6653], ["O", 0.9861, 0.1546, 0.6902], ["O", 0.5029, 0.5903, 0.7269], ["O", 0.451, 0.625, 0.6371], ["O", 0.0899, 0.1438, 0.9679], ["O", 0.2582, 0.7881, 0.9204], ["O", 0.722, 0.9805, 0.7945], ["O", 0.3432, 0.5519, 0.8378], ["O", 0.5918, 0.7028, 0.8033], ["Hf", 0.3148, 0.9963, 0.5556], ["O", 0.1201, 0.6267, 0.9811], ["Hf", 0.2986, 0.2087, 0.7307], ["Hf", 0.7225, 0.4252, 0.6595], ["O", 0.8501, 0.2413, 0.8081], ["O", 0.7635, 0.5567, 0.9381], ["O", 0.72, 0.1904, 0.7304], ["O", 0.6377, 0.8634, 0.7181]]}, "structure_after_r2scan": {"lattice_angstrom": [[11.336, 0.0, 0.0], [0.0, 11.336, 0.0], [0.0, 0.0, 29.164]], "sites_fractional": [["Ga", 0.9775, 0.9827, 0.4855], ["Ga", 0.2907, 0.2534, 0.4871], ["Ga", 0.9957, 0.4721, 0.4741], ["Ga", 0.2588, 0.7494, 0.4805], ["Ga", 0.4881, 0.9678, 0.4784], ["Ga", 0.7776, 0.2774, 0.4871], ["Ga", 0.4513, 0.4938, 0.4984], ["Ga", 0.7855, 0.7744, 0.4969], ["As", 0.145, 0.3628, 0.4362], ["As", 0.3886, 0.1229, 0.434], ["As", 0.1198, 0.874, 0.438], ["As", 0.3805, 0.6205, 0.4349], ["As", 0.6204, 0.3878, 0.4481], ["As", 0.873, 0.1268, 0.4361], ["As", 0.6433, 0.8667, 0.4394], ["As", 0.8787, 0.6291, 0.4418], ["Ga", 0.0023, 0.2468, 0.3885], ["Ga", 0.248, 0.0002, 0.3896], ["Ga", 0.9998, 0.7493, 0.3889], ["Ga", 0.2534, 0.5015, 0.3874], ["Ga", 0.5112, 0.259, 0.3905], ["Ga", 0.75, 0.0021, 0.3883], ["Ga", 0.5068, 0.7496, 0.3894], ["Ga", 0.7459, 0.5016, 0.3926], ["As", 0.125, 0.125, 0.3401], ["As", 0.375, 0.375, 0.3401], ["As", 0.125, 0.625, 0.3401], ["As", 0.375, 0.875, 0.3401], ["As", 0.625, 0.125, 0.3401], ["As", 0.875, 0.375, 0.3401], ["As", 0.625, 0.625, 0.3401], ["As", 0.875, 0.875, 0.3401], ["Ga", 0.0, 0.0, 0.2915], ["Ga", 0.25, 0.25, 0.2915], ["Ga", 0.0, 0.5, 0.2915], ["Ga", 0.25, 0.75, 0.2915], ["Ga", 0.5, 0.0, 0.2915], ["Ga", 0.75, 0.25, 0.2915], ["Ga", 0.5, 0.5, 0.2915], ["Ga", 0.75, 0.75, 0.2915], ["As", 0.125, 0.375, 0.2429], ["As", 0.375, 0.125, 0.2429], ["As", 0.125, 0.875, 0.2429], ["As", 0.375, 0.625, 0.2429], ["As", 0.625, 0.375, 0.2429], ["As", 0.875, 0.125, 0.2429], ["As", 0.625, 0.875, 0.2429], ["As", 0.875, 0.625, 0.2429], ["Ga", 0.0, 0.25, 0.1944], ["Ga", 0.25, 0.0, 0.1944], ["Ga", 0.0, 0.75, 0.1944], ["Ga", 0.25, 0.5, 0.1944], ["Ga", 0.5, 0.25, 0.1944], ["Ga", 0.75, 0.0, 0.1944], ["Ga", 0.5, 0.75, 0.1944], ["Ga", 0.75, 0.5, 0.1944], ["As", 0.125, 0.125, 0.1458], ["As", 0.375, 0.375, 0.1458], ["As", 0.125, 0.625, 0.1458], ["As", 0.375, 0.875, 0.1458], ["As", 0.625, 0.125, 0.1458], ["As", 0.875, 0.375, 0.1458], ["As", 0.625, 0.625, 0.1458], ["As", 0.875, 0.875, 0.1458], ["Ga", 0.993, 0.0051, 0.0958], ["Ga", 0.2429, 0.259, 0.0961], ["Ga", 1.0, 0.4984, 0.096], ["Ga", 0.2483, 0.7527, 0.0967], ["Ga", 0.4919, 0.0059, 0.0988], ["Ga", 0.7535, 0.2462, 0.0944], ["Ga", 0.4969, 0.498, 0.0955], ["Ga", 0.7498, 0.752, 0.0994], ["As", 0.1102, 0.3697, 0.0431], ["As", 0.3636, 0.1301, 0.0475], ["As", 0.1243, 0.8858, 0.0475], ["As", 0.3588, 0.6151, 0.0478], ["As", 0.629, 0.3783, 0.0445], ["As", 0.861, 0.1101, 0.0423], ["As", 0.6205, 0.8787, 0.0562], ["As", 0.8687, 0.6255, 0.0497], ["Ga", 0.9694, 0.2479, 0.9931], ["Ga", 0.2087, 0.0422, 0.9974], ["Ga", 0.0089, 0.7387, 0.0068], ["Ga", 0.2201, 0.5093, 0.9949], ["Ga", 0.5382, 0.2061, 0.0094], ["Ga", 0.7123, 0.9834, 0.9927], ["Ga", 0.5006, 0.744, 0.0144], ["Ga", 0.7275, 0.5326, 0.9972], ["Hf", 0.5223, 0.7621, 0.6824], ["O", 0.6877, 0.5013, 0.599], ["Hf", 0.5843, 0.9974, 0.6023], ["O", 0.0949, 0.9566, 0.882], ["O", 0.8561, 0.0375, 0.8861], ["O", 0.6839, 0.2558, 0.6365], ["O", 0.3478, 0.7157, 0.7763], ["O", 0.9238, 0.3602, 0.5079], ["O", 0.735, 0.4593, 0.7305], ["Hf", 0.102, 0.6424, 0.689], ["O", 0.2774, 0.0233, 0.9416], ["O", 0.0906, 0.6957, 0.8662], ["O", 0.902, 0.6616, 0.7993], ["Al", 0.1247, 0.7097, 0.9266], ["O", 0.4635, 0.597, 0.5474], ["O", 0.4655, 0.1781, 0.7124], ["Hf", 0.0183, 0.545, 0.8316], ["Hf", 0.9617, 0.2147, 0.5573], ["Hf", 0.0645, 0.309, 0.6675], ["O", 0.3335, 0.8645, 0.843], ["O", 0.0763, 0.9607, 0.6384], ["Hf", 0.6056, 0.6515, 0.5898], ["O", 0.5402, 0.3871, 0.6736], ["O", 0.922, 0.6331, 0.6989], ["O", 0.7643, 0.7575, 0.8716], ["O", 0.2594, 0.1643, 0.54], ["Hf", 0.1444, 0.1189, 0.9009], ["O", 0.7901, 0.1998, 0.5398], ["O", 0.0869, 0.4746, 0.6763], ["Hf", 0.7044, 0.3104, 0.7831], ["O", 0.9003, 0.7877, 0.626], ["O", 0.6132, 0.102, 0.9756], ["O", 0.8977, 0.8734, 0.5221], ["O", 0.5998, 0.4615, 0.7991], ["Hf", 0.2941, 0.8869, 0.7562], ["O", 0.1419, 0.8579, 0.7975], ["O", 0.5511, 0.5946, 0.8838], ["Hf", 0.3983, 0.9102, 0.9104], ["O", 0.3421, 0.4061, 0.7389], ["O", 0.4643, 0.3573, 0.8692], ["Al", 0.5855, 0.4557, 0.8603], ["O", 0.0569, 0.2084, 0.8541], ["O", 0.6928, 0.7163, 0.5397], ["O", 0.4633, 0.0547, 0.8831], ["Hf", 0.2322, 0.8755, 0.6443], ["Hf", 0.8129, 0.7864, 0.6844], ["O", 0.9065, 0.1261, 0.6098], ["O", 0.8555, 0.9737, 0.6749], ["O", 0.873, 0.3306, 0.9568], ["O", 0.7428, 0.9678, 0.5881], ["O", 0.2886, 0.8253, 0.5786], ["Hf", 0.812, 0.1541, 0.6683], ["Hf", 0.2941, 0.2879, 0.5958], ["Al", 0.5363, 0.2268, 0.6598], ["Hf", 0.4454, 0.7089, 0.8361], ["O", 0.9365, 0.4389, 0.7803], ["Hf", 0.5884, 0.044, 0.739], ["O", 0.926, 0.8475, 0.7405], ["O", 0.3489, 0.886, 0.4944], ["O", 0.2794, 0.234, 0.8868], ["Al", 0.0129, 0.7784, 0.7842], ["O", 0.4486, 0.2213, 0.6099], ["O", 0.4469, 0.9734, 0.766], ["Al", 0.8263, 0.4201, 0.9109], ["O", 0.9961, 0.0816, 0.7758], ["O", 0.3099, 0.4635, 0.6129], ["O", 0.6082, 0.0688, 0.6651], ["Al", 0.621, 0.5754, 0.7577], ["O", 0.3168, 0.1877, 0.7978], ["O", 0.0273, 0.0577, 0.5385], ["O", 0.3593, 0.3715, 0.5214], ["O", 0.5355, 0.818, 0.8783], ["Al", 0.8631, 0.5574, 0.747], ["Hf", 0.2905, 0.4097, 0.876], ["Hf", 0.0203, 0.2667, 0.7926], ["O", 0.1439, 0.8281, 0.7076], ["O", 0.3677, 0.8485, 0.6916], ["Hf", 0.6375, 0.7209, 0.9221], ["O", 0.1262, 0.2867, 0.7391], ["Hf", 0.3956, 0.4919, 0.6777], ["O", 0.4923, 0.0183, 0.5411], ["O", 0.5835, 0.1926, 0.8012], ["O", 0.5414, 0.8365, 0.6163], ["Hf", 0.0304, 0.99, 0.7112], ["O", 0.1046, 0.6331, 0.7678], ["O", 0.7178, 0.3811, 0.8691], ["O", 0.7547, 0.8698, 0.9491], ["O", 0.9524, 0.4711, 0.8829], ["O", 0.68, 0.6875, 0.6551], ["O", 0.1625, 0.436, 0.8231], ["O", 0.9977, 0.7933, 0.946], ["O", 0.6118, 0.6463, 0.9876], ["Hf", 0.9172, 0.943, 0.5966], ["O", 0.2716, 0.6008, 0.7056], ["Hf", 0.7528, 0.7889, 0.8011], ["O", 0.7446, 0.6733, 0.7455], ["Hf", 0.2683, 0.5486, 0.7723], ["O", 0.2134, 0.0412, 0.7248], ["O", 0.3238, 0.018, 0.6187], ["Hf", 0.8889, 0.8728, 0.8991], ["O", 0.2486, 0.2649, 0.6626], ["O", 0.2602, 0.4751, 0.9354], ["O", 0.0934, 0.2933, 0.5963], ["O", 0.9147, 0.8719, 0.8269], ["O", 0.491, 0.8234, 0.9597], ["Al", 0.1804, 0.8406, 0.8569], ["Hf", 0.2995, 0.6367, 0.583], ["O", 0.2164, 0.6397, 0.5239], ["Hf", 0.8608, 0.0512, 0.8187], ["O", 0.1765, 0.6969, 0.6304], ["Hf", 0.4403, 0.1871, 0.8439], ["O", 0.8784, 0.3383, 0.6616], ["O", 0.9828, 0.1568, 0.693], ["O", 0.5108, 0.6014, 0.7171], ["O", 0.4432, 0.6397, 0.6344], ["O", 0.0899, 0.1459, 0.9669], ["O", 0.2515, 0.7885, 0.9145], ["O", 0.7187, 0.9688, 0.7913], ["O", 0.3524, 0.5521, 0.8365], ["O", 0.5912, 0.7014, 0.7992], ["Hf", 0.3185, 0.9939, 0.5536], ["O", 0.118, 0.6309, 0.9787], ["Hf", 0.2945, 0.2107, 0.7311], ["Hf", 0.718, 0.4198, 0.6562], ["O", 0.8445, 0.2306, 0.8091], ["O", 0.7611, 0.5493, 0.9366], ["O", 0.7224, 0.1909, 0.7301], ["O", 0.6406, 0.8721, 0.7131]]}, "definitions": "The barrier for holes is the channel's valence edge less the insulator's, and that for electrons is the insulator's conduction edge less the channel's. By our own rule, the glass's valence edge passes over one filled level for every 20 anions, which in oxides usually puts it 0.2 to 0.7 eV under the highest, and with nitrogen can put it further. Its conduction edge passes over up to as many empty levels that are spread over fewer than ten atoms.", "run_times": ["r²SCAN and HSE06 on the channel's crystal in our DFT code (8 atoms): 46 s on 16 vCPUs (Intel Xeon).", "melt, quench and vibrations of the glass with PET-MAD, 6 runs (116 atoms): 1,861 to 2,797 s each on 4 vCPUs (AMD EPYC).", "r²SCAN relaxation of the glass in our DFT code, 6 runs (116 atoms): 190 to 754 s each on 16 vCPUs (AMD EPYC, Intel Xeon).", "levels of the glass in our DFT code, once with HSE06 and twice with dielectric-dependent PBE0, 6 runs (116 atoms): 586 to 992 s each on 16 vCPUs (AMD EPYC, Intel Xeon).", "melt and quench of the insulator on the channel with PET-MAD, 10 runs (216 atoms): 429 to 3,243 s each on 16 vCPUs (AMD EPYC, Intel Xeon).", "r²SCAN relaxation of the stack in our DFT code, 10 runs (216 atoms): 249 to 667 s each on 16 vCPUs (AMD EPYC, Intel Xeon)."]}